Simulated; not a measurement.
{"material": "TiN(001) on LaAlO₃(11−20) (rhombohedral perovskite structure)", "family": "metal films on oxides and halides", "design": {"metal": "TiN(001)", "substrate": "LaAlO3(11-20)"}, "interface": "TiN(001) on LaAlO₃(11−20) (rhombohedral perovskite structure)", "metal_structure": "rock salt", "model": "A clean film on a clean face, at 0 K. It is strained to a common cell with at least six of its atoms to a layer, and never to a smaller one or a multiple of that, even where the two lattices match, so it usually meets the face at many different sites. The work of adhesion is the work to part them, or twice the metal's surface energy if that is less. The contact angle follows from it by the Young–Dupré equation.", "method": "r²SCAN+rVV10 with PAW at 450 eV, in the DFT code. The learned potential PET-MAD searched for the face's reconstruction and the film's placing, and DFT relaxed the lowest that it found, with the ceramic's lower half held and the film's outer layers rigid. There is no dipole correction. Each material's crystal and surface energy, and an insulator's band edges, were calculated once beforehand, and aren't among this design's timed runs.", "check_against_measurements": {"summary": "The work of adhesion was compared with published wetting, mostly read at second hand (Harding 1970, Ogino 1973, Li 1992, Gladkikh 2015, and others). Nearly all is of liquid drops, whose works were divided by 0.78, the median ratio of the liquids' measured tensions to the calculated surface energies. On 46 pairs, changes were 0.73 J/m² off, against 0.84 for predicting none, but changes of substrate alone were no better than predicting none, and Fe, Co and Ni on silica came out about 1 J/m² too low. So the least change is supported only for a change of metal. A single contact angle, fitted to all pairs, does better, at 0.60. Pairs that reacted in the laboratory were left out, though some are allowed here, such as Ti on MgO. The angle was not scored, and the height and the barrier are unchecked. Three pairs that were found later, on Y₂O₃ and BaTiO₃, were missed by 0.4 to 0.6 J/m², and leave those figures nearly as they are. Only 16 of the listed crystals were compared, so the rest are unchecked, as are films of Sb, Bi and compounds.", "properties": {"work of adhesion": {"bar": "missed, with an error in a change of 0.73 J/m² where at most 0.45 was allowed, and 73% of signs right where 80% were needed", "least_change_taken_as_resolved": "0.8 J/m²"}}, "failed": {"a work of adhesion's change between two substrates": "an error in a change of 0.68 J/m², against a bar of 0.45 and 0.60 for predicting no change"}}, "warnings": ["A barrier below about 1 eV may be no barrier at all, since r²SCAN's Fermi level stops near its own conduction edge, which lies up to 0.8 eV below HSE06's.", "The film is perfectly ordered, and none of its elements is let gather at a face. Its contact angle is only formal."], "work_of_adhesion_J_per_m2": 1.14, "work_to_part_J_per_m2": 1.14, "work_to_part_before_sides_relax_J_per_m2": 1.53, "work_to_part_by_PET_MAD_J_per_m2": 0.88, "contact_angle_degrees": 111, "metal_surface_energy_J_per_m2": 1.78, "ceramic_surface_energy_mean_of_both_faces_J_per_m2": 1.86, "first_layer_above_highest_ceramic_atom_angstrom": 2.02, "first_layer_to_nearest_ceramic_atom": {"N–O": {"least_angstrom": 2.48, "mean_angstrom": 2.77}, "N–La": {"least_angstrom": 2.88, "mean_angstrom": 3.45}, "N–Al": {"least_angstrom": 3.07, "mean_angstrom": 3.58}, "Ti–O": {"least_angstrom": 2.08, "mean_angstrom": 2.63}, "Ti–La": {"least_angstrom": 3.43, "mean_angstrom": 3.58}, "Ti–Al": {"least_angstrom": 3.4, "mean_angstrom": 3.62}}, "in_the_top_angstrom_of_a_cell_of_the_bare_face": "3 O and 2 La", "area_angstrom2": 80.8, "film_principal_strains": [0.032, -0.025], "angle_as_laid_between_film_shortest_in_plane_bond_and_face_shortest_repeat_degrees": 11.4, "k_mesh": [3, 3, 1], "electron_barrier_with_HSE06_edges_eV": 0.71, "ceramic_HSE06_gap_on_its_mesh_eV": 5.29, "barrier_range_over_the_middle_atoms_eV": 0.35, "barrier_definition": "The bulk's HSE06 conduction edge, lined up on the electrostatic potential at the slab's middle atoms, less the slab's r²SCAN+rVV10 Fermi level. The range is the span of those atoms' line-ups. That span is between single sites of a thin, relaxed slab, and isn't the mean's error. In 173 test designs the innermost atoms alone moved the mean by at most about 0.25 eV.", "bulk_HSE06_and_r2SCAN_edges_seconds_on_16_CPUs": 36, "crystals": ["LaAlO₃ is indexed in R-3c, with a = 5.353 Å, c = 13.077 Å, as DFT relaxed it. It started from the Crystallography Open Database's entry 1521190, which PET-MAD relaxed first."], "structure_relaxed_by_PET_MAD": {"cell_angstrom": [[-7.55, -5.344, 0.0], [7.577, -5.344, 0.0], [0.0, 0.0, 29.464]], "elements": ["O", "O", "O", "O", "O", "O", "La", "La", "La", "La", "Al", "Al", "Al", "Al", "O", "O", "O", "O", "O", "O", "O", "O", "O", "O", "O", "O", "La", "La", "La", "La", "Al", "Al", "Al", "Al", "O", "O", "O", "O", "O", "O", "O", "O", "O", "O", "O", "O", "La", "La", "La", "La", "Al", "Al", "Al", "Al", "O", "O", "O", "O", "O", "O", "O", "O", "O", "O", "O", "O", "La", "La", "La", "La", "Al", "Al", "Al", "Al", "O", "O", "O", "O", "O", "O", "Ti", "Ti", "Ti", "Ti", "Ti", "Ti", "Ti", "Ti", "Ti", "N", "N", "N", "N", "N", "N", "N", "N", "N", "Ti", "Ti", "Ti", "Ti", "Ti", "Ti", "Ti", "Ti", "Ti", "N", "N", "N", "N", "N", "N", "N", "N", "N", "Ti", "Ti", "Ti", "Ti", "Ti", "Ti", "Ti", "Ti", "Ti", "N", "N", "N", "N", "N", "N", "N", "N", "N", "Ti", "Ti", "Ti", "Ti", "Ti", "Ti", "Ti", "Ti", "Ti", "N", "N", "N", "N", "N", "N", "N", "N", "N"], "positions_angstrom": [[-3.793, -3.673, 5.5], [3.771, -3.673, 5.5], [0.038, -7.019, 5.5], [0.024, -1.675, 5.5], [5.686, -5.346, 6.412], [-1.878, -5.346, 6.412], [-1.884, -2.674, 6.418], [-1.871, -8.017, 6.418], [1.911, -8.018, 6.457], [1.898, -2.674, 6.457], [-0.005, -5.563, 6.594], [-0.018, -0.22, 6.594], [-3.751, -5.128, 6.594], [3.813, -5.128, 6.594], [-5.66, -5.345, 6.539], [1.904, -5.345, 6.539], [3.851, -6.776, 7.615], [-3.713, -6.776, 7.615], [-0.043, -3.914, 7.616], [-0.029, -9.258, 7.616], [-0.064, -1.2, 8.091], [-0.05, -6.543, 8.091], [-3.705, -4.147, 8.091], [3.859, -4.147, 8.091], [1.911, -8.016, 9.063], [1.898, -2.672, 9.063], [-5.66, -5.345, 9.209], [1.904, -5.345, 9.209], [-1.877, -5.345, 9.22], [5.687, -5.345, 9.22], [3.789, -8.01, 9.187], [3.776, -2.667, 9.187], [0.019, -2.679, 9.187], [0.033, -8.022, 9.187], [-1.884, -2.672, 9.292], [-1.871, -8.016, 9.292], [0.13, -9.426, 10.464], [0.116, -4.082, 10.464], [3.693, -6.605, 10.464], [-3.871, -6.605, 10.464], [0.123, -6.754, 10.614], [0.109, -1.411, 10.614], [-3.878, -3.933, 10.614], [3.686, -3.933, 10.614], [5.668, -5.348, 11.85], [-1.858, -5.35, 11.848], [-1.889, -2.67, 11.82], [-1.872, -8.014, 11.805], [1.901, -8.03, 11.83], [1.904, -2.655, 11.83], [0.053, -5.331, 11.862], [-7.523, -5.347, 11.886], [-3.794, -5.342, 11.886], [3.755, -5.354, 11.866], [-5.658, -5.344, 11.991], [1.903, -5.345, 12.01], [3.74, -6.784, 13.032], [-3.695, -6.827, 13.043], [0.063, -3.908, 13.033], [-0.048, -9.21, 13.045], [-3.789, -4.11, 13.41], [3.788, -4.09, 13.53], [0.031, -1.24, 13.41], [0.028, -6.608, 13.541], [1.917, -8.066, 14.73], [1.901, -2.643, 14.728], [-5.656, -5.346, 14.622], [1.905, -5.344, 14.61], [-1.85, -5.331, 14.546], [5.663, -5.36, 14.545], [3.837, -7.897, 14.442], [-3.744, -7.814, 14.564], [-0.028, -2.792, 14.44], [0.008, -8.224, 14.569], [-1.884, -2.669, 14.371], [-1.872, -8.023, 14.862], [-0.02, -9.815, 15.576], [-0.203, -4.154, 15.607], [4.005, -6.526, 15.604], [-3.717, -6.224, 15.574], [-2.794, -12.188, 17.57], [-4.376, -9.798, 17.858], [1.522, -12.8, 17.747], [-0.154, -10.349, 17.583], [-1.868, -8.017, 17.707], [3.992, -11.032, 17.584], [2.316, -8.582, 17.746], [-6.91, -11.582, 17.857], [-0.921, -14.534, 17.572], [-4.882, -11.866, 17.716], [-6.405, -9.513, 17.714], [-0.579, -12.458, 17.46], [-2.294, -10.088, 17.541], [-3.982, -7.783, 17.655], [1.92, -10.69, 17.517], [0.245, -8.251, 17.654], [-1.442, -5.945, 17.543], [-3.13, -14.262, 17.457], [-3.09, -14.259, 19.675], [-4.772, -11.908, 19.787], [-6.517, -9.473, 19.787], [-0.625, -12.465, 19.677], [-2.24, -10.124, 19.72], [-3.953, -7.694, 19.764], [1.919, -10.689, 19.702], [0.213, -8.344, 19.764], [-1.501, -5.91, 19.719], [-2.698, -12.18, 19.686], [-4.372, -9.799, 19.78], [1.503, -12.759, 19.734], [-0.172, -10.4, 19.694], [-1.868, -8.018, 19.721], [4.012, -10.98, 19.694], [2.336, -8.621, 19.734], [-6.917, -11.581, 19.781], [-1.011, -14.542, 19.686], [-2.697, -12.172, 21.851], [-4.384, -9.797, 21.851], [1.506, -12.766, 21.851], [-0.181, -10.391, 21.851], [-1.868, -8.016, 21.851], [4.023, -10.985, 21.851], [2.336, -8.61, 21.851], [-6.901, -11.578, 21.851], [-1.01, -14.547, 21.851], [-4.799, -11.875, 21.851], [-6.486, -9.5, 21.851], [-0.596, -12.469, 21.851], [-2.282, -10.094, 21.851], [-3.969, -7.719, 21.851], [1.921, -10.688, 21.851], [0.234, -8.313, 21.851], [-1.452, -5.938, 21.851], [-3.112, -14.25, 21.851], [-3.112, -14.25, 23.964], [-4.799, -11.875, 23.964], [-6.486, -9.5, 23.964], [-0.596, -12.469, 23.964], [-2.282, -10.094, 23.964], [-3.969, -7.719, 23.964], [1.921, -10.688, 23.964], [0.234, -8.313, 23.964], [-1.452, -5.938, 23.964], [-2.697, -12.172, 23.964], [-4.384, -9.797, 23.964], [1.506, -12.766, 23.964], [-0.181, -10.391, 23.964], [-1.868, -8.016, 23.964], [4.023, -10.985, 23.964], [2.336, -8.61, 23.964], [-6.901, -11.578, 23.964], [-1.01, -14.547, 23.964]]}, "structure_relaxed_by_DFT": {"cell_angstrom": [[-7.55, -5.344, 0.0], [7.577, -5.344, 0.0], [0.0, 0.0, 29.464]], "elements": ["O", "O", "O", "O", "O", "O", "La", "La", "La", "La", "Al", "Al", "Al", "Al", "O", "O", "O", "O", "O", "O", "O", "O", "O", "O", "O", "O", "La", "La", "La", "La", "Al", "Al", "Al", "Al", "O", "O", "O", "O", "O", "O", "O", "O", "O", "O", "O", "O", "La", "La", "La", "La", "Al", "Al", "Al", "Al", "O", "O", "O", "O", "O", "O", "O", "O", "O", "O", "O", "O", "La", "La", "La", "La", "Al", "Al", "Al", "Al", "O", "O", "O", "O", "O", "O", "Ti", "Ti", "Ti", "Ti", "Ti", "Ti", "Ti", "Ti", "Ti", "N", "N", "N", "N", "N", "N", "N", "N", "N", "Ti", "Ti", "Ti", "Ti", "Ti", "Ti", "Ti", "Ti", "Ti", "N", "N", "N", "N", "N", "N", "N", "N", "N", "Ti", "Ti", "Ti", "Ti", "Ti", "Ti", "Ti", "Ti", "Ti", "N", "N", "N", "N", "N", "N", "N", "N", "N", "Ti", "Ti", "Ti", "Ti", "Ti", "Ti", "Ti", "Ti", "Ti", "N", "N", "N", "N", "N", "N", "N", "N", "N"], "positions_angstrom": [[-3.793, -3.673, 5.5], [3.771, -3.673, 5.5], [0.038, -7.019, 5.5], [0.024, -1.675, 5.5], [5.686, -5.346, 6.412], [-1.878, -5.346, 6.412], [-1.884, -2.674, 6.418], [-1.871, -8.017, 6.418], [1.911, -8.018, 6.457], [1.898, -2.674, 6.457], [-0.005, -5.563, 6.594], [-0.018, -0.22, 6.594], [-3.751, -5.128, 6.594], [3.813, -5.128, 6.594], [-5.66, -5.345, 6.539], [1.904, -5.345, 6.539], [3.851, -6.776, 7.615], [-3.713, -6.776, 7.615], [-0.043, -3.914, 7.616], [-0.029, -9.258, 7.616], [-0.064, -1.2, 8.091], [-0.05, -6.543, 8.091], [-3.705, -4.147, 8.091], [3.859, -4.147, 8.091], [1.911, -8.016, 9.063], [1.898, -2.672, 9.063], [-5.66, -5.345, 9.209], [1.904, -5.345, 9.209], [-1.877, -5.345, 9.22], [5.687, -5.345, 9.22], [3.789, -8.01, 9.187], [3.776, -2.667, 9.187], [0.019, -2.679, 9.187], [0.033, -8.022, 9.187], [-1.884, -2.672, 9.292], [-1.871, -8.016, 9.292], [0.13, -9.426, 10.464], [0.116, -4.082, 10.464], [3.693, -6.605, 10.464], [-3.871, -6.605, 10.464], [0.123, -6.754, 10.614], [0.109, -1.411, 10.614], [-3.878, -3.933, 10.614], [3.686, -3.933, 10.614], [5.672, -5.337, 11.806], [-1.863, -5.349, 11.806], [-1.883, -2.672, 11.853], [-1.87, -8.015, 11.86], [1.903, -8.02, 11.87], [1.907, -2.668, 11.87], [0.053, -5.345, 11.886], [-7.529, -5.346, 11.898], [-3.789, -5.341, 11.897], [3.757, -5.343, 11.884], [-5.659, -5.344, 11.977], [1.905, -5.343, 11.976], [3.768, -6.803, 13.004], [-3.699, -6.834, 13.033], [0.043, -3.884, 13.005], [-0.041, -9.196, 13.033], [-3.766, -4.117, 13.398], [3.787, -4.092, 13.471], [-0.002, -1.226, 13.397], [0.022, -6.594, 13.466], [1.931, -8.07, 14.666], [1.879, -2.615, 14.668], [-5.658, -5.343, 14.613], [1.905, -5.344, 14.669], [-1.839, -5.35, 14.594], [5.65, -5.337, 14.593], [3.844, -7.896, 14.431], [-3.756, -7.828, 14.569], [-0.033, -2.79, 14.431], [0.016, -8.201, 14.568], [-1.884, -2.672, 14.385], [-1.87, -8.015, 14.791], [-0.006, -9.793, 15.548], [-0.167, -4.165, 15.567], [3.977, -6.521, 15.566], [-3.733, -6.237, 15.548], [-2.806, -12.195, 17.534], [-4.372, -9.784, 17.752], [1.524, -12.794, 17.675], [-0.154, -10.339, 17.548], [-1.869, -8.017, 17.643], [3.993, -11.038, 17.548], [2.316, -8.583, 17.676], [-6.916, -11.594, 17.751], [-0.905, -14.526, 17.534], [-4.879, -11.87, 17.672], [-6.409, -9.508, 17.671], [-0.577, -12.471, 17.415], [-2.287, -10.09, 17.486], [-3.974, -7.766, 17.631], [1.919, -10.689, 17.49], [0.235, -8.268, 17.633], [-1.452, -5.944, 17.486], [-3.134, -14.25, 17.415], [-3.083, -14.262, 19.615], [-4.779, -11.9, 19.73], [-6.51, -9.478, 19.73], [-0.628, -12.459, 19.615], [-2.243, -10.129, 19.665], [-3.946, -7.703, 19.715], [1.919, -10.689, 19.646], [0.208, -8.331, 19.715], [-1.495, -5.904, 19.665], [-2.703, -12.182, 19.639], [-4.375, -9.798, 19.697], [1.503, -12.759, 19.669], [-0.17, -10.395, 19.651], [-1.869, -8.017, 19.656], [4.009, -10.982, 19.651], [2.336, -8.619, 19.67], [-6.914, -11.579, 19.697], [-1.008, -14.538, 19.639], [-2.699, -12.173, 21.793], [-4.386, -9.798, 21.793], [1.505, -12.767, 21.793], [-0.182, -10.392, 21.793], [-1.869, -8.017, 21.793], [4.021, -10.985, 21.793], [2.335, -8.61, 21.793], [-6.902, -11.579, 21.793], [-1.012, -14.548, 21.793], [-4.801, -11.876, 21.793], [-6.487, -9.501, 21.793], [-0.597, -12.47, 21.793], [-2.284, -10.095, 21.793], [-3.971, -7.72, 21.793], [1.92, -10.688, 21.793], [0.233, -8.314, 21.793], [-1.454, -5.939, 21.793], [-3.114, -14.251, 21.793], [-3.114, -14.251, 23.906], [-4.801, -11.876, 23.906], [-6.488, -9.501, 23.906], [-0.597, -12.47, 23.906], [-2.284, -10.095, 23.906], [-3.971, -7.72, 23.906], [1.92, -10.688, 23.906], [0.233, -8.314, 23.906], [-1.454, -5.939, 23.906], [-2.699, -12.173, 23.906], [-4.386, -9.798, 23.906], [1.505, -12.767, 23.906], [-0.182, -10.392, 23.906], [-1.869, -8.017, 23.906], [4.021, -10.985, 23.906], [2.335, -8.61, 23.906], [-6.902, -11.579, 23.906], [-1.012, -14.548, 23.906]]}, "run_times": ["search of a film's placings with PET-MAD (152 atoms): 154 s on 16 vCPUs (AMD EPYC).", "r²SCAN+rVV10 relaxation of a slab, 5 runs (72 to 152 atoms): 44 to 303 s each on 16 vCPUs (AMD EPYC, Intel Xeon).", "r²SCAN+rVV10 levels of a slab (152 atoms): 100 s on 16 vCPUs (AMD EPYC)."]}